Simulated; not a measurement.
{"formula": "Cs3Au2F", "space_group": "Cmcm", "property": "relaxed structure and formation energy", "method": {"name": "r²SCAN", "program": "our DFT code", "known_error": "On alloys and other crystals with few anions or none in our tests, it missed measured formation enthalpies by 0.05 eV per atom and volumes by 1.5% on average. Its competing phases and elements may have used any of our builds. Put on one zero, their energies agreed within 0.13 meV per atom in nine of ten, but about one magnetic run in fifty ended in another state."}, "notes": ["A learned potential took the relaxation's first steps, and DFT finished it. No distortion of lower symmetry was looked for, except any that an order of spins or orbitals brings, so the crystal may be unstable against one.", "The values with spin–orbit coupling rest on a further run, with no atom moved. All the others leave it out. In our tests on six compounds, our DFT code and VASP differed by 0.01 eV per atom on average in the coupling's effect on the formation energy.", "The hull is built from a list of measured and predicted phases of these elements, in the same method. Most of those were relaxed by a learned potential and then loosely by DFT, which in a few left the potential's cell as it was.", "In our tests the cohesive energies of 22 transition metals missed by 0.4 eV per atom on average, and a compound carries its elements' errors in proportion.", "A label such as Cs1 counts that element's sites, in the structure's order.", "The formation energy is relative to bcc Cs, fcc Au and F₂ molecules.", "Our list of phases has no other structure of this formula, so none was compared.", "In an intermetallic compound, boride, carbide or silicide of a transition metal, the gap in r²SCAN can be too wide as well as too narrow."], "values": {"formation_energy_eV_per_atom": -1.147, "energy_above_hull_meV_per_atom": 50, "cohesive_energy_eV_per_atom": 2.78, "band_gap_eV": 2.51, "gap_is_direct": true, "least_direct_gap_eV": 2.51, "density_g_per_cm3": 5.64, "volume_Å3_per_atom": 39.83, "magnetic_order": "none", "formation_energy_with_spin_orbit_eV_per_atom": -1.105, "band_gap_with_spin_orbit_eV": 2.45, "least_direct_gap_with_spin_orbit_eV": 2.45, "dimensions_of_bonding": 3, "is_polar": false, "nearest_neighbours_Å": {"Cs–F": 2.79, "Cs–Au": 3.7}, "neighbours": {"Cs1": "2 F at 2.80 Å (111° apart) and 4 Au (2 at 3.70 and 2 at 4.32 Å)", "Cs2": "1 F at 2.79 Å and 6 Au (2 at 3.71, 2 at 3.73 and 2 at 3.74 Å)", "Au1": "8 Cs (4 at 3.73 and 4 at 3.74 Å)", "Au2": "8 Cs (2 at 3.70, 4 at 3.71 and 2 at 4.32 Å) and 1 Au at 4.25 Å", "F": "4 Cs (2 at 2.79 and 2 at 2.80 Å) [FCs₄ tetrahedron, angles 98 to 112°]"}, "lowest_mixture_of_other_formulas": [{"formula": "CsAu", "space_group": "Cmcm", "share_of_atoms": 0.667, "formation_energy_eV_per_atom": -0.366, "structure_is_from": "Alexandria"}, {"formula": "CsF", "space_group": "Fm-3m", "share_of_atoms": 0.333, "formation_energy_eV_per_atom": -2.856, "structure_is_from": "the Materials Project"}], "energy_above_that_mixture_meV_per_atom": 50}, "structure": {"cell": {"a": 4.61, "b": 25.215, "c": 8.223}, "sites": [["Cs", "4c", 0, 0.2189, 0.25], ["Cs", "8f", 0, 0.4169, 0.0056], ["Au", "4c", 0, 0.0023, 0.25], ["Au", "4c", 0, 0.8336, 0.25], ["F", "4c", 0, 0.6561, 0.25]], "relaxed_in": "r²SCAN", "before_relaxation": {"source": "a calculated one from the Alexandria database", "space_group": "Cmcm", "cell": {"a": 4.681, "b": 25.729, "c": 8.49}, "sites": [["Cs", "4c", 0, 0.2177, 0.25], ["Cs", "8f", 0, 0.416, 0.0044], ["Au", "4c", 0, 0.0027, 0.25], ["Au", "4c", 0, 0.8323, 0.25], ["F", "4c", 0, 0.6554, 0.25]]}}, "notes_on_the_results": {"notes": ["The CsAu in the mixture lies 6 meV per atom below a measured form, which is in space group Pm-3m (COD 1517937).", "The relaxed crystal is itself among the listed phases, one from Alexandria.", "No moments survive from a start with parallel spins.", "The band gap is direct, at a point near k = (0.49, 0, 0). The valence bands are as high at the zone-boundary point k = (0.5, 0.5, 0), to within 0.01 eV. Here k is in the reciprocal axes of the conventional cell."]}, "run_times": {"relaxation_and_ground_state": ["The learned potential PET-MAD, first guess at the structure, which DFT may not use (12 atoms): 11 s on 4 vCPUs (Intel Xeon).", "Our DFT code, r²SCAN single point, 2 runs (12 atoms, 20 k-points): 6 s and 20 s (spin-polarised) on 4 vCPUs.", "Our DFT code, r²SCAN relaxation (12 atoms, 20 k-points, 6 steps): 55 s on 4 vCPUs (Intel Xeon).", "Our DFT code, r²SCAN relaxation (12 atoms, 135 k-points, 2 steps): 12 s on 16 vCPUs (Intel Xeon).", "Our DFT code, r²SCAN single point with band energies, 2 runs (12 atoms, 20 k-points): 14 s (bands at 66 k-points) and 20 s (bands at 45 k-points) on 16 vCPUs (Intel Xeon).", "Our DFT code, r²SCAN+SOC single point with band energies (12 atoms, 20 k-points, bands at 12 k-points): 9 s on 16 vCPUs (AMD EPYC).", "Together these used 21 vCPU-minutes."]}}